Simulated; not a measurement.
{"formula": "AuRhSe2", "space_group": "R-3m", "property": "electric field gradients and quadrupole couplings", "method": {"name": "r²SCAN", "program": "dft", "known_error": "These runs use's own PAW data, which differ from the ground state's."}, "notes": ["The gradients are for atoms at rest. Vzz is the tensor's principal value of largest size. A coupling is the size of eQVzz/h, for the isotope's tabulated quadrupole moment Q (Stone, IAEA, INDC(NDS)-0833, 2021).", "Spin–orbit coupling is left out, which can move the gradients at and beside Au. In our tests it moved some heavy elements' by next to nothing, and Bi's in Bi₂Se₃ by over half.", "The remaining notes are on the crystal's structure and ground state.", "With spin–orbit coupling a gap in r²SCAN is usually too narrow, so it needn't be nearer the real one than the gap without."], "caution": "The crystal's structure or ground state is in some doubt; see the notes after the results.", "values": {"sites": {"Au": {"Vzz_1e21_V_per_m2": -41.8, "asymmetry": 0.0, "Vzz_axis": "along c (towards a neighbouring Se)", "isotope": "197Au", "quadrupole_coupling_size_MHz": 552, "highest_NQR_line_MHz": 276}, "Rh": {"Vzz_1e21_V_per_m2": 5.98, "asymmetry": 0.0}, "Se": {"Vzz_1e21_V_per_m2": 7.62, "asymmetry": 0.0}}}, "structure": {"cell": {"a": 3.721, "c": 21.993}, "sites": [["Au", "3a", 0, 0, 0], ["Rh", "3b", 0, 0, 0.5], ["Se", "6c", 0, 0, 0.11]], "relaxed_in": "r²SCAN", "starting_structure": "a calculated one from the Alexandria database"}, "ground_state": {"method": "r²SCAN", "program": "dft", "energy_above_hull_meV_per_atom": 15, "magnetic_order": "none"}, "notes_on_the_results": {"notes": ["By Löwdin's projections in the DFT code, Au's d orbitals hold 9.71 electrons, and dxy + dx²−y² − (dxz + dyz)/2 − dz² is +0.22, with z along the axis of Vzz. These counts move charge from anions to cations, so they compare only between sites with like neighbours, and to about 0.03 electron. A positive imbalance makes Vzz more positive, but uneven p orbitals, which aren't counted, often outweigh it.", "The gradient at Au is less sure than the known error says. Those of linear gold(I) were 11 to 38% too small, and those of square-planar gold(III) up to 1.9 mm/s off, most of all where the measured one is near zero.", "The remaining notes are on the crystal's structure and ground state.", "In r²SCAN, a gap as narrow as this crystal's is often half the real one, or less."]}, "run_times": {"this_property": ["r²SCAN single point with electric field gradients (4 atoms, 400 k-points): 16 s on 4 vCPUs (Intel Xeon).", "r²SCAN single point (4 atoms, 400 k-points): 5 s on 4 vCPUs (AMD EPYC).", "Together these used 84 vCPU-seconds."]}}